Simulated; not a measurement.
{"formula": "CsRb3Cd2Ge2", "space_group": "Pm", "property": "effective masses", "method": {"name": "r²SCAN without spin–orbit coupling or phonons, as the bare bands' conductivity masses, averaged over each edge's carriers at 300 K", "program": "The DFT code and BoltzTraP2 26.3.1", "known_error": "In our tests against HSE06 with spin–orbit coupling, r²SCAN's mean masses were 8% off for the electrons of 12 semiconductors and 13% off for the holes of nine, which were mostly too light."}, "notes": ["A carrier's mass is the harmonic mean over directions.", "The distance to the next band is the least at one k-point, among the states within 0.1 eV of the edge.", "Coordinates of k are in the reciprocal axes of the conventional cell."], "caution": "The crystal's structure or ground state is in some doubt; see the notes after the results.", "values": {"electron_mass_mₑ": 0.5, "electron_masses_by_direction_mₑ": {"along b": 0.38, "at 7° from [10−1]": 0.46, "at 8° from [101]": 0.86}, "electron_density_of_states_mass_mₑ": 0.5, "effective_density_of_conduction_states_at_300_K_per_cm3": 8.9e+18, "conduction_bottom_at": "Γ", "distance_to_the_next_conduction_band_eV": 0.32, "hole_mass_mₑ": 1.8, "hole_masses_by_direction_mₑ": {"at 11° from [10−1]": 1.1, "along b": 2.2, "at 12° from [101]": 3.9}, "hole_density_of_states_mass_mₑ": 2.8, "effective_density_of_valence_states_at_300_K_per_cm3": 1.2e+20, "valence_top_at": "zone-boundary point k = (0.5, 0, −0.5)", "distance_to_the_next_valence_band_eV": 0.45}, "structure": {"cell": {"a": 6.918, "b": 6.567, "c": 7.076, "beta": 106.6}, "sites": [["Cs", "1a", 0, 0, 0], ["Rb", "1a", 0.3407, 0, 0.6669], ["Rb", "1b", 0.0689, 0.5, 0.3781], ["Rb", "1b", 0.7264, 0.5, 0.7112], ["Cd", "2c", 0.5376, 0.25, 0.1903], ["Ge", "1a", 0.7667, 0, 0.4426], ["Ge", "1b", 0.2989, 0.5, 0.9456]], "relaxed_in": "r²SCAN", "starting_structure": "a calculated one from the Open Quantum Materials Database"}, "ground_state": {"method": "r²SCAN", "program": "dft", "energy_above_hull_meV_per_atom": 3, "magnetic_order": "none"}, "notes_on_the_results": {"notes": ["The remaining notes are on the crystal's structure and ground state.", "In r²SCAN, a gap as narrow as this crystal's is often half the real one, or less."]}, "run_times": {"this_property": ["r²SCAN single point with band energies (8 atoms, 80 k-points, bands at 60 k-points): 44 s on 4 vCPUs (AMD EPYC).", "r²SCAN single point with band energies, 5 runs (8 atoms, 80 k-points): from 11 s (bands at 289 k-points) to 30 s (bands at 320 k-points) on 16 vCPUs, summing to 83 s.", "BoltzTraP2, band interpolation and Boltzmann transport (8 atoms, 6 bands, 662 irreducible k-points): 23 s on 4 vCPUs (Intel Xeon).", "Together these used 27 vCPU-minutes."]}}